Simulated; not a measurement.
{"formula": "Ta4Ni3S16", "space_group": "C2/m", "property": "vacancy", "of": {"defect": "S vacancy", "site": ["S", "4i", 0.4256, 0, 0.3131], "charge": 0}, "method": {"name": "r²SCAN+rVV10 supercell, relaxed in a fixed cell", "program": "dft", "known_error": "In 25 pure metals the vacancy's energy was 0.3 eV from the measured one on average and up to 1.1 eV off; no alloy or metallic compound was checked, and of magnetic compounds only two oxides, whose O vacancies were 0.3 and 0.9 eV too high."}, "notes": ["It is in a supercell of 69 atoms that repeats every 10.1 Å.", "In the compound the chemical potential of S is at most its element's, and wherever it is lower, the vacancy costs less by as much.", "An element's sites are numbered in the order in which the structure lists them.", "The values leave out spin–orbit coupling."], "caution": "Some of these results are doubtful; see the notes after them.", "values": {"formation_energy_with_its_atom_put_in_its_element_eV": 0.78, "the_same_with_no_atom_moved_eV": 1.16, "element_as": "orthorhombic S₈ (space group Fddd)", "change_of_net_moment_muB": null}, "structure": {"cell": {"a": 19.066, "b": 3.355, "c": 15.29, "beta": 118.48}, "sites": [["Ni", "2a", 0, 0, 0], ["Ni", "4i", 0.1631, 0, 0.7079], ["Ta", "4i", 0.2822, 0, 0.4136], ["Ta", "4i", 0.4196, 0, 0.1448], ["S", "4i", 0.0151, 0, 0.2619], ["S", "4i", 0.1129, 0, 0.5363], ["S", "4i", 0.1157, 0, 0.9907], ["S", "4i", 0.1831, 0, 0.8678], ["S", "4i", 0.2403, 0, 0.2451], ["S", "4i", 0.3163, 0, 0.6019], ["S", "4i", 0.4256, 0, 0.3131], ["S", "4i", 0.4592, 0, 0.8876]], "relaxed_in": "r²SCAN+rVV10", "starting_structure": "a guess, made by putting other elements into a known structure and scaling its cell"}, "ground_state": {"method": "r²SCAN+rVV10", "program": "dft", "energy_above_hull_meV_per_atom": 61, "magnetic_order": "none"}, "notes_on_the_results": {"notes": ["Another defect let the crystal relax to a form that is 6 meV per atom lower, so the crystal may be unstable, though in a metal so small a gain may come from the sampling of k-points.", "Of the sites that DFT relaxed, the cheapest is S7.", "Relaxing moves the nearest atoms: 2 Ni by up to 0.20 Å outwards; 1 Ta by under 0.01 Å. The only distance that shortens by 0.4 Å or more, to under 3.6 Å, is S–S, from 2.76 to 2.09 Å.", "The vacancy is set against the supercell relaxed without it, which lies 0.18 eV under the undistorted crystal. A learned potential (PET-OMat) gave DFT its first guesses. It also pushed the atoms around this vacancy to look for other minima, and the lowest that it reached in that way led DFT to the form that counts. Such a search can miss a still lower one. Also relaxed: S7 from its first guess, 0.18 eV higher (its largest move is Ni's 0.17 Å); S3 from its first guess, 0.27 eV higher (its largest move is S's 1.39 Å); S4, 0.27 eV higher (its largest move is S's 1.38 Å); S3 from the undistorted crystal, 0.35 eV higher; S1, 0.42 eV higher; S8, 0.57 eV higher; S5, 1.00 eV higher. That comparison is only on the relaxation's coarser k-points. Further sites were relaxed only with that potential, which puts S2 and S6 higher, though it can misrank them.", "It came out with a moment of 1.1 μB, which isn't settled, since r²SCAN gives false moments to some non-magnetic metals.", "The remaining notes are on the crystal's structure and ground state.", "The ground state's bands, in r²SCAN+rVV10, touch or overlap only slightly, and that functional can close a real gap."]}, "run_times": {"this_property": ["The learned potential PET-OMat, relaxations of a supercell with a vacancy (68 atoms, 8 defect positions): 2.7 min on 16 vCPUs (AMD EPYC).", "r²SCAN+rVV10 relaxation in a fixed cell, 21 runs (12 k-points): from 30 s (68 atoms, 6 steps) to 2.9 min (68 atoms, spin-polarised, 6 steps) on 16 vCPUs, summing to 29 min.", "r²SCAN+rVV10 single point, 38 runs: from 7 s (23 atoms, 36 k-points) to 7.2 min (68 atoms, 120 k-points, spin-polarised) on 16 vCPUs, summing to 50 min.", "Together these used 22 vCPU-hours.", "Its runs, timed or not, include those on the perfect crystal, but not any shared ones behind its element's energy."]}}